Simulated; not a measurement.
{"formula": "Sc3PdIn3Ge2", "space_group": "P-62m", "property": "optical response and colour of a metal", "method": {"name": "r²SCAN", "program": "dft", "known_error": "In our tests on 21 metals, its reflectance near 633 nm missed the measured one by 4 percentage points in the median, but by 19 to 28 in copper, TiN and AuAl₂, and in an earlier test by 38 in VN."}, "notes": ["The spectrum is that of independent particles, without local fields or spin–orbit coupling. The free electrons' damping isn't calculated, but taken as 0.1 eV. The transitions between bands are smeared by 0.1 eV, and their lifetimes, which would smooth peaks and dips, are left out.", "A reflectance is a flat surface's at normal incidence, and the colour is that of its mirror reflection in daylight. They and ε are means over polarisations. The film is free-standing and has that mean ε, and the sunlight is AM1.5G. The sphere is far smaller than the wavelength, and a value for a range is a mean over photon energy. The dip is the lowest clear local minimum from 390 to 750 nm, and its place is only rough.", "The lowest plasmon is taken as the first energy at which ε₁ rises through zero with an ε₂ under 2, or under 5 if that zero is sharp. The strongest peak of energy loss can lie far higher. Over 8 eV ε₁ often grazes zero, so the plasmon can be many eV wide, and another zero could have counted. Its energy hasn't been tested against measurement."], "values": {"unscreened_plasma_energy_of_free_electrons_eV": 3.04, "least_unscreened_plasma_energy_over_polarisations_eV": 2.49, "polarisation_of_plasmon_and_onset": "across c", "lowest_plasmon_eV": 13.88, "interband_onset_eV": null, "reflectance_percent": {"450 nm": 52, "550 nm": 49, "633 nm": 52, "650 nm": 53}, "permittivity_at_633_nm": {"ε1": 6.8, "ε2": 23}, "dip_in_reflectance": {"wavelength_nm": 550, "reflectance_percent": 49}, "interband_ε2": {"0.5 eV": 21, "0.75 eV": 20, "1 eV": 25, "1.25 eV": 23, "1.5 eV": 23, "2 eV": 23, "3 eV": 18, "5 eV": 8.4}, "colour_CIELAB": {"L*": 77, "a*": 0, "b*": -1, "C*": 1}, "sunlight_absorbed_by_an_opaque_piece_percent": 47, "daylight_through_a_10_nm_film_percent": 20, "width_of_hyperbolic_range_eV": 0.0, "absorption_of_a_small_sphere_in_water_um2_per_um3": {"400 to 700 nm": 11, "700 to 1350 nm": 4.5}, "mean_interband_ε2_from_800_to_2500_nm": 22}, "structure": {"cell": {"a": 7.109, "c": 4.112}, "sites": [["Sc", "3f", 0.411, 0, 0], ["Pd", "1a", 0, 0, 0], ["In", "3g", 0.7496, 0, 0.5], ["Ge", "2d", "1/3", "2/3", 0.5]], "relaxed_in": "r²SCAN", "starting_structure": "a calculated one from the Alexandria database"}, "ground_state": {"method": "r²SCAN", "program": "dft", "energy_above_hull_meV_per_atom": 70, "magnetic_order": "none"}, "notes_on_the_results": {"notes": ["The free electrons' plasma energy is 3.04 eV (3.3 across c and 2.5 along c). The plasmon is given for light polarised across c, where the crystal conducts best. That polarisation's ε₁ first rises through zero at 0.75 eV, but with an ε₂ of 24 that is too damped to count as a plasmon. The lowest zero that is sharp, or has little loss, is the plasmon at 13.88 eV.", "Up to 8 eV, the mean ε₂ of the transitions between bands has a local peak of 25 at 1.1 eV. For light polarised across c, the ε₂ of the transitions between bands is already over 1 at 0.3 eV, the lowest energy that is looked at, so no onset is given. A clear window, in which it stays under 1 just above the plasmon, is looked for only where the plasmon lies under 5 eV.", "At 633 nm, depending on the polarisation, it reflects 51% across c and 55% along c, a contrast of 3 points by the unrounded values.", "The absorption of a small sphere of it in water has no strong, clear peak between 0.5 and 5 eV, but rises to 62 μm² per μm³ by 5 eV. The sphere's plasmon needs ε₁ near −3.5 and a small ε₂.", "From 0.52 eV to 0.75 eV, ε₁ is negative for one polarisation and positive for another, and that is the widest of several such stretches. But to count as hyperbolic it has to be larger in size than ε₂ in both, and no such range is 0.05 eV wide. Within that stretch it comes nearest at 0.57 eV, where ε is −25 + 28i across c and 9.5 + 10i along c."]}, "run_times": {"this_property": ["r²SCAN single point with independent-particle optics (9 atoms, 396 k-points, 133 bands, k·p interpolation between the k-points): 94 s on 4 vCPUs (Intel Xeon)."]}}